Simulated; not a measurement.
{"formula": "Mn2FeNiN", "space_group": "P4/mmm", "property": "orbital make-up of the electronic states", "method": {"name": "r²SCAN, with Löwdin's projections of the states", "program": "our DFT code", "known_error": "In our tests on 61 crystals, our DFT code and VASP agreed within 0.05 eV on a centre and 1 point on a share nine times in ten, but another choice of orbitals often changes a share by 10 to 60% of itself, and typically moves a centre by 0.1 eV, or by 0.3 for an early metal's d and 0.7 for a metal's p."}, "notes": ["Our DFT code projects the states on free atoms' orbitals, made orthogonal by Löwdin's method, and our own script averages over energy, so counts and shares are approximate.", "A shell's centre is the mean energy of the middle 80% of its filled states, over all its element's atoms, and its marks are the means around their 10% and 90% points. Its count includes its share of the bonds, so a formally empty shell has one too.", "What a shell has below the lowest energy that is counted, as in the 2s bands of N, O and F, is left out, so its count can be short.", "Energies are from the Fermi level, and states are counted down to −12 eV. A shell may have gaps between its marks, so its centre is a mean and needn't be a level. Weight in a distant band can pull a mark far out, and the centre too.", "Densities of states are of both spins, and are converged to about 5%, except beside narrow peaks and in dips. Those at the Fermi level are averaged over about 0.1 eV, so beside a steep edge they take in its tail.", "The rest of the states lies in shells that aren't named, such as most elements' outer s, or in no orbital, as between the atoms. Most metals' empty p shells aren't projected on, so their neighbours' counts and shares take in part of that weight.", "The remaining notes are on the crystal's structure and ground state.", "r²SCAN can give a metal moments that are too large, or that the real one lacks, and can choose the wrong order.", "r²SCAN's large moments on Mn made several metals' volumes over 5% too large in our tests."], "values": {"filled_shells": {"Mn 3d": {"electrons_per_atom": 5.6, "centre_eV": -2.84, "lower_mark_eV": -5.5, "upper_mark_eV": -1.1}, "Fe 3d": {"electrons_per_atom": 6.5, "centre_eV": -3.3, "lower_mark_eV": -5.8, "upper_mark_eV": -1.1}, "Ni 3d": {"electrons_per_atom": 8.9, "centre_eV": -1.89, "lower_mark_eV": -3.2, "upper_mark_eV": -0.8}, "N 2p": {"electrons_per_atom": 4.4, "centre_eV": -6.49, "lower_mark_eV": -8.1, "upper_mark_eV": -2.6}}, "states_at_the_fermi_level_per_eV_per_atom": 0.34, "mean_states_per_eV_per_atom_in_ranges_from_the_fermi_level": {"−1.5 to 0 eV": 0.78, "−0.3 to 0 eV": 0.31, "0 to 0.3 eV": 0.37, "0 to 1.5 eV": 0.66}, "shares_at_the_fermi_level_percent": {"Fe 3d": 28, "Ni 3d": 27, "Mn 3d": 27, "N 2p": 8, "the rest": 11}, "states_at_the_fermi_level_per_eV_per_atom_of_its_element": {"Mn 3d": 0.23, "Fe 3d": 0.48, "Ni 3d": 0.45, "N 2p": 0.13}}, "structure": {"cell": {"a": 3.904, "c": 3.796}, "sites": [["Mn", "2e", 0, 0.5, 0.5], ["Fe", "1a", 0, 0, 0], ["Ni", "1c", 0.5, 0.5, 0], ["N", "1b", 0, 0, 0.5]], "relaxed_in": "r²SCAN", "starting_structure": "a calculated one from the Alexandria database"}, "ground_state": {"method": "r²SCAN", "program": "our DFT code", "energy_above_hull_meV_per_atom": 113, "magnetic_order": "ferromagnetic"}, "notes_on_the_results": {"notes": ["Within 1.5 eV of the Fermi level the density of states, per eV and atom and averaged over about 0.1 eV, is highest (1.80) at the lower end of that range. Within 1.5 eV of the Fermi level it is lowest (0.31) at −0.20 eV."]}, "run_times": {"this_property": ["Our DFT code, r²SCAN single point with density of states (5 atoms, 9×9×9 k-mesh, 17×17×17 k-mesh for the density of states, spin-polarised): 21 s on 16 vCPUs (AMD EPYC)."]}}